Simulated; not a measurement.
{"material": "amorphous Al₄₆La₃₀Hf₂₄ oxynitride with 30% N", "family": "amorphous high-κ oxides", "design": {"base": "Al", "second": "Hf", "second_percent": 24, "third": "La", "third_percent": 30, "fourth": null, "fourth_percent": 0, "nitrogen": 30}, "nominal_atomic_percent": {"Al": 19.1, "Hf": 9.96, "La": 12.45, "N": 17.55, "O": 40.94}, "method": "One cell of this glass, which learned potentials quenched from the melt and DFT then relaxed. One cell's values scatter about the glass's. Springs kept the hot anions from pairing. So fast a quench leaves more disorder than a real glass has, and the composition may really crystallise or unmix. VASP then calculated the cells in r²SCAN+rVV10 at one k-point, without spin. A cell counts as relaxed if no force is over 0.15 eV/Å. A learned potential proposes how the ions follow a strain or a field, and directions in which it slides are pinned. That can leave one cell's modulus a fifth too high. The moduli are Voigt's averages, an upper bound. Neighbours are counted within 1.32 times the cation's usual distance to its three nearest anions, and their means are over the cations. The mean bond length averages each kind of bond's median. The formation energy is from the elements' crystals and molecules, whose runs had their own cutoff and k-meshes, with no correction. The electrons' responses are plain r²SCAN's. The spectrum is of independent electrons on a finer mesh, with the empty bands raised by HSE06's shift. Tauc's line is fitted where α is 30,000 to 200,000 per cm, and no gap is given where it ends well below the cells' lowest transitions. The index is at 633 nm, from ε∞ in a finite field, with that spectrum's dispersion.", "check_against_measurements": {"summary": "Against measurements on dense films and bulk glasses of oxides and oxynitrides, this method's mean error, and its root-mean-square error in a change, were: density 1% low and 5% (45 cases); Young's modulus 18% low and 21% (29 cases); index 1% high and 3% (34 cases); dielectric constant κ 3% low and 37% (76 cases); Tauc gap 13% low and 23% (31 cases, and 1 with no value). Over amorphous materials of all sorts, they were 1% high and 2% for 50 bond lengths, and 1% high and 13% for 53 coordination numbers. No formation energy or thermal conductivity was compared.", "properties": {"density": {"bar": "met", "least_change_taken_as_resolved": "12%"}, "Young's modulus": {"bar": "missed, with an error in a change of 21% (23% among films), against a bar of 11% and 64% for predicting no change", "least_change_taken_as_resolved": "26%"}, "refractive index": {"bar": "missed, with an error in a change of 4.1% among films, against a bar of 3.5% and 19% for predicting no change", "least_change_taken_as_resolved": "7%"}, "dielectric constant κ": {"bar": "missed, with an error in a change of 37% (45% among films), against a bar of 15% and 90% for predicting no change", "least_change_taken_as_resolved": "57%"}, "Tauc gap": {"bar": "missed, with an error in a change of 23%, against a bar of 9% and 39% for predicting no change", "least_change_taken_as_resolved": "26%"}, "mean bond length": {"bar": "missed, with an error in a change of 2.7% among films, against a bar of 2% and 22% for predicting no change", "least_change_taken_as_resolved": "4%"}, "mean coordination number": {"bar": "missed, with an error in a change of 13% (15% among films), against a bar of 10% and 69% for predicting no change", "least_change_taken_as_resolved": "17%"}}}, "known_limit": "In the comparison with measurements, five of nine films with much La or Zr had a calculated κ of 1.6 to 1.8 times the measured one, though two of LaLuO₃ had a third too little. So a rise in κ that comes from adding either may not be real.", "atoms_in_the_cell": {"Al": 19, "Hf": 10, "La": 13, "N": 18, "O": 41}, "density_g_per_cm3": 5.984, "youngs_modulus_gpa": 120.557, "mean_coordination": 5.31, "mean_bond_length_angstrom": 2.172, "formation_energy_ev_per_atom": -2.869, "bulk_modulus_gpa": 111.068, "shear_modulus_gpa": 45.697, "failures": [], "structure_from_the_learned_potential": {"cubic_cell_side_angstrom": 11.17, "positions_angstrom": {"Al": [[9.811, 6.971, 7.282], [2.091, 6.221, 7.81], [4.552, 6.17, 1.229], [2.294, 1.963, 9.559], [4.311, 10.629, 10.106], [8.195, 1.034, 3.706], [1.586, 8.199, 5.678], [0.178, 7.9, 9.765], [10.943, 4.121, 7.887], [3.714, 3.555, 8.005], [9.718, 6.239, 2.133], [3.272, 11.1, 5.746], [5.16, 4.681, 5.832], [9.036, 5.419, 9.922], [6.803, 7.572, 6.5], [0.981, 10.877, 9.731], [3.879, 9.298, 1.744], [10.828, 9.638, 7.253], [2.583, 9.245, 8.094]], "Hf": [[6.305, 2.05, 5.595], [6.169, 10.522, 4.272], [1.085, 1.379, 6.761], [7.397, 7.395, 1.078], [1.38, 8.05, 2.189], [9.134, 0.844, 6.83], [1.952, 0.637, 1.114], [10.043, 1.951, 10.237], [4.054, 3.283, 0.429], [0.966, 10.916, 4.069]], "La": [[10.528, 2.971, 2.326], [1.205, 5.172, 11.17], [6.602, 0.585, 1.064], [8.621, 4.401, 5.483], [9.794, 10.048, 1.39], [1.262, 5.153, 4.574], [4.493, 7.321, 4.207], [6.692, 2.833, 9.042], [9.084, 9.021, 4.763], [4.94, 6.909, 9.032], [3.706, 2.678, 3.805], [6.94, 3.994, 2.331], [7.533, 9.925, 9.157]], "N": [[10.99, 11.088, 5.916], [2.734, 7.75, 7.024], [8.102, 10.554, 2.89], [2.131, 1.263, 5.019], [2.647, 0.276, 10.293], [4.902, 0.487, 5.375], [6.417, 1.554, 3.277], [3.33, 7.482, 1.774], [0.765, 9.372, 8.788], [10.458, 4.018, 9.734], [8.757, 5.923, 0.563], [9.094, 10.061, 7.526], [8.98, 1.901, 0.774], [6.418, 3.973, 4.667], [2.204, 10.066, 2.07], [7.76, 0.341, 5.424], [5.093, 3.203, 6.954], [11.008, 8.038, 6.307]], "O": [[10.671, 2.672, 6.816], [7.84, 2.569, 6.868], [3.604, 4.936, 4.927], [11.102, 9.243, 3.349], [8.701, 1.244, 8.969], [1.07, 5.034, 7.016], [1.606, 3.613, 3.055], [9.812, 7.114, 9.134], [1.902, 7.308, 4.16], [6.052, 6.547, 2.462], [2.589, 10.931, 7.377], [5.81, 0.332, 9.678], [2.192, 2.714, 7.923], [0.403, 0.899, 2.517], [4.602, 4.43, 2.052], [4.823, 10.119, 0.544], [7.922, 9.161, 0.2], [9.373, 4.944, 3.291], [6.612, 8.134, 8.114], [1.342, 6.611, 9.387], [3.587, 1.704, 1.655], [6.491, 8.711, 5.2], [9.713, 5.224, 7.325], [3.949, 9.153, 9.201], [8.866, 7.731, 2.584], [3.523, 5.223, 11.129], [0.044, 0.251, 11.129], [5.993, 2.844, 0.332], [2.375, 9.704, 5.021], [7.485, 4.915, 9.266], [4.922, 9.43, 3.14], [5.721, 6.874, 0.004], [3.5, 5.254, 8.218], [9.292, 2.348, 4.076], [0.537, 1.194, 8.88], [8.425, 7.069, 6.148], [5.613, 6.312, 6.311], [1.793, 2.811, 11.091], [0.332, 6.166, 2.142], [0.303, 8.187, 0.35], [4.01, 2.787, 9.598]]}}, "structure_relaxed_by_dft": {"cubic_cell_side_angstrom": 11.162, "positions_angstrom": {"Al": [[9.793, 6.965, 7.31], [2.073, 6.208, 7.777], [4.585, 6.175, 1.241], [2.289, 1.974, 9.542], [4.29, 10.617, 10.07], [8.152, 1.03, 3.671], [1.563, 8.194, 5.657], [0.176, 7.907, 9.764], [10.926, 4.106, 7.88], [3.709, 3.552, 7.972], [9.791, 6.241, 2.198], [3.279, 11.087, 5.75], [5.143, 4.689, 5.811], [9.041, 5.351, 9.985], [6.776, 7.561, 6.523], [0.983, 10.874, 9.724], [3.881, 9.295, 1.734], [10.807, 9.636, 7.242], [2.556, 9.229, 8.067]], "Hf": [[6.314, 2.06, 5.573], [6.146, 10.499, 4.296], [1.089, 1.375, 6.75], [7.432, 7.353, 1.124], [1.391, 8.069, 2.175], [9.129, 0.849, 6.824], [1.947, 0.669, 1.116], [10.026, 1.928, 10.217], [4.058, 3.278, 0.412], [0.984, 10.9, 4.052]], "La": [[10.508, 2.99, 2.291], [1.253, 5.188, 11.16], [6.547, 0.523, 1.072], [8.586, 4.459, 5.504], [9.794, 10.054, 1.397], [1.175, 5.164, 4.521], [4.453, 7.322, 4.228], [6.663, 2.776, 9.037], [9.072, 9.04, 4.785], [4.875, 6.897, 9.085], [3.708, 2.711, 3.794], [6.942, 3.908, 2.314], [7.519, 9.886, 9.148]], "N": [[10.977, 11.069, 5.904], [2.714, 7.738, 6.994], [8.077, 10.541, 2.877], [2.141, 1.253, 5.009], [2.646, 0.292, 10.284], [4.922, 0.472, 5.427], [6.364, 1.552, 3.269], [3.341, 7.49, 1.761], [0.748, 9.373, 8.768], [10.468, 3.996, 9.745], [8.785, 5.811, 0.676], [9.064, 10.034, 7.497], [8.953, 1.883, 0.752], [6.4, 3.993, 4.646], [2.22, 10.093, 2.082], [7.788, 0.339, 5.391], [5.086, 3.206, 6.914], [10.982, 8.03, 6.305]], "O": [[10.649, 2.663, 6.794], [7.835, 2.567, 6.851], [3.598, 4.955, 4.896], [11.097, 9.239, 3.343], [8.685, 1.222, 8.942], [1.046, 5.026, 6.992], [1.591, 3.617, 2.994], [9.805, 7.106, 9.165], [1.866, 7.314, 4.136], [6.052, 6.571, 2.492], [2.557, 10.917, 7.362], [5.795, 0.315, 9.642], [2.175, 2.726, 7.91], [0.386, 0.908, 2.517], [4.622, 4.428, 2.026], [4.807, 10.085, 0.505], [7.937, 9.114, 0.208], [9.751, 5.053, 3.517], [6.577, 8.092, 8.149], [1.358, 6.628, 9.372], [3.606, 1.702, 1.646], [6.455, 8.706, 5.229], [9.691, 5.219, 7.352], [3.911, 9.139, 9.182], [8.884, 7.701, 2.623], [3.581, 5.245, 11.092], [0.05, 0.27, 11.122], [5.985, 2.794, 0.333], [2.391, 9.688, 5.006], [7.49, 4.836, 9.333], [4.929, 9.456, 3.119], [5.778, 6.842, 0.022], [3.482, 5.246, 8.201], [9.104, 2.468, 3.943], [0.531, 1.195, 8.866], [8.405, 7.068, 6.178], [5.594, 6.309, 6.299], [1.832, 2.82, 11.089], [0.406, 6.202, 2.046], [0.301, 8.251, 0.343], [4.017, 2.791, 9.568]]}}, "run_times": ["melt and quench on the learned potential PET-MAD-S 1.6 (with VASP's single points, to correct its pressure), 6 runs (99 to 101 atoms): 7,555 to 8,384 s each on 4 vCPUs (AMD EPYC).", "r²SCAN+rVV10 relaxation in VASP, 6 runs (99 to 101 atoms): 664 to 12,706 s each on 16 vCPUs (AMD EPYC).", "r²SCAN response to a field in VASP, 4 runs (99 to 101 atoms): 1,410 to 3,470 s each on 16 vCPUs (AMD EPYC, Intel Xeon).", "r²SCAN+rVV10 force constants in VASP, 4 runs (99 to 101 atoms): 741 to 1,244 s each on 16 vCPUs (AMD EPYC, Intel Xeon).", "r²SCAN+rVV10 elastic constants in VASP, 6 runs (99 to 101 atoms): 1,172 to 1,891 s each on 16 vCPUs (AMD EPYC, Intel Xeon).", "HSE06 levels in VASP, 4 runs (99 to 101 atoms): 174 to 537 s each on 16 vCPUs (AMD EPYC, Intel Xeon).", "r²SCAN optical spectrum in VASP, 4 runs (99 to 101 atoms): 620 to 1,309 s each on 16 vCPUs (AMD EPYC, Intel Xeon)."]}